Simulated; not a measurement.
{"formula": "Yb2Fe2O7", "space_group": "Fd-3m", "property": "relaxed structure and formation energy", "method": {"name": "r²SCAN+U (U = 2.5 eV on Fe)", "program": "our DFT code", "known_error": "On oxides and halides with a U in our tests, it missed measured formation enthalpies by 0.03 eV per atom and volumes by 1% on average."}, "notes": ["A learned potential took the relaxation's first steps, and DFT finished it. No distortion of lower symmetry was looked for, except any that an order of spins or orbitals brings, so the crystal may be unstable against one.", "The values with spin–orbit coupling rest on a further run, with no atom moved and the spins started along c. All the others leave it out. In our tests on six compounds, our DFT code and VASP differed by 0.01 eV per atom on average in the coupling's effect on the formation energy.", "The hull is built from a list of measured and predicted phases of these elements, in the same method. Most of those were relaxed by a learned potential and then loosely by DFT, which in a few left the potential's cell as it was.", "The energies of the metals with a U, and of O₂, F₂ and Cl₂, each have a shift that is fitted to measured formation enthalpies.", "The states at the Fermi level are averaged over about 0.1 eV.", "A label such as O1 counts that element's sites, in the structure's order.", "The formation energy is relative to fcc Yb, Fe's fitted energy and O₂'s fitted energy.", "Our list of phases has no other structure of this formula, so none was compared.", "r²SCAN binds trivalent Yb too weakly, by about 0.6 eV for each Yb atom beyond its usual error, and divalent YbCl₂ by 0.4, in our tests against measurement. It also puts Yb's filled 4f levels too high, which narrows the gap of a compound of divalent Yb or closes it.", "r²SCAN+U can choose the wrong magnetic order, or give one to a crystal that really has none."], "caution": "Some of these results are doubtful; see the notes after them.", "values": {"formation_energy_eV_per_atom": -2.392, "energy_above_hull_meV_per_atom": 16, "band_gap_eV": 0.0, "states_at_fermi_level_per_eV_per_atom": 0.17, "unenhanced_sommerfeld_coefficient_mJ_per_K2_per_mol_of_atoms": 0.4, "density_g_per_cm3": 7.74, "volume_Å3_per_atom": 11.12, "magnetic_order": "ferrimagnetic", "kind_of_order_is_decided_in_this_method": true, "net_moment_μB_per_formula_unit": 6.0, "formation_energy_with_spin_orbit_eV_per_atom": -2.412, "band_gap_with_spin_orbit_eV": 0.0, "states_at_fermi_level_with_spin_orbit_per_eV_per_atom": 0.35, "dimensions_of_bonding": 3, "is_polar": false, "nearest_neighbours_Å": {"Fe–O": 1.94, "Yb–O": 2.15}, "neighbours": {"Yb": "8 O (2 at 2.15 and 6 at 2.42 Å, the nearest two 180° apart)", "Fe": "6 O at 1.94 Å [FeO₆ octahedron, angles 82 to 98°]", "O1": "4 Yb at 2.15 Å", "O2": "2 Fe at 1.94 Å (130° apart) and 2 Yb at 2.42 Å"}, "shortest_distances_of_other_pairs_Å": {"Yb–Yb": 3.51, "Yb–Fe": 3.51, "Fe–Fe": 3.51}, "lowest_mixture_of_other_formulas": [{"formula": "YbFeO3", "space_group": "P6_3cm", "share_of_atoms": 0.909, "formation_energy_eV_per_atom": -2.649, "structure_is_by_analogy": true}, {"formula": "O2", "share_of_atoms": 0.091}], "energy_above_that_mixture_meV_per_atom": 16}, "structure": {"origin_choice": 2, "cell": {"a": 9.928}, "sites": [["Yb", "16c", 0, 0, 0], ["Fe", "16d", 0.5, 0.5, 0.5], ["O", "8a", 0.125, 0.125, 0.125], ["O", "48f", 0.4172, 0.125, 0.125]], "relaxed_in": "r²SCAN+U (U = 2.5 eV on Fe)", "before_relaxation": {"source": "a guess, made by putting other elements into another crystal's structure, and relaxing or resizing it with learned potentials", "space_group": "Fd-3m", "origin_choice": 2, "cell": {"a": 9.783}, "sites": [["Yb", "16c", 0, 0, 0], ["Fe", "16d", 0.5, 0.5, 0.5], ["O", "8a", 0.125, 0.125, 0.125], ["O", "48f", 0.4212, 0.125, 0.125]]}}, "notes_on_the_results": {"notes": ["Through its 8 O, Yb shares edges with 6 Yb and 6 Fe. Through its 6 O, Fe shares edges with 6 Yb, and corners with 6 Fe (Fe–O–Fe 130°).", "The YbFeO₃ in the mixture lies 17 meV per atom below a measured form, which is in space group Pnma (COD 2107089).", "The relaxed crystal is itself among the listed phases, one built by analogy with a form of Y₂Fe₂O₇.", "The Fe ions lie on a symmetry axis and, by a rough count from the net moment, may have their d level partly filled, and no run started from a Jahn–Teller distortion that alternates from ion to ion. So r²SCAN+U could have missed a gap that needs such a distortion, or an order of the orbitals or charges.", "Occupations of the d shells' natural orbitals, out of 1 for each spin, with U = 2.5 eV on Fe: Fe, majority 1.00 × 2, 0.99, 0.89 × 2 and minority 0.32 × 2, 0.12 × 2, 0.09.", "The electrons with a U may settle in several states, and this is the lowest that a search found in this cell.", "The crystal comes out as a metal with its U, which suits insulators: a U favours moments, and an order of charges or orbitals that would open a gap can be missed."]}, "run_times": {"relaxation_and_ground_state": ["The learned potential PET-OMat, first guess at the structure, which DFT may not use (22 atoms): 7 s on 4 vCPUs (AMD EPYC).", "Our DFT code, r²SCAN+U single point, 13 runs (22 atoms): from 27 s (5×5×5 k-mesh, light settings) to 1.9 min (4×4×4 k-mesh, spin-polarised) on 4 vCPUs (Intel Xeon), summing to 15 min.", "Our DFT code, r²SCAN+U single point, 24 runs (spin-polarised): from 41 s to 25 min (both of those: 22 atoms, 5×5×5 k-mesh, light settings) on 16 vCPUs (Intel Xeon), summing to 68 min.", "Our DFT code, r²SCAN+U search for the lowest filling of the orbitals, 2 runs (22 atoms, 2×2×2 k-mesh, spin-polarised, light settings): 28 to 34 s each on 4 vCPUs (Intel Xeon).", "Our DFT code, r²SCAN+U relaxation, 2 runs (22 atoms, 6×6×6 k-mesh, spin-polarised): 85 s (5 steps) and 6.5 min (9 steps) on 16 vCPUs (Intel Xeon).", "Our DFT code, r²SCAN+U single point with band energies, 2 runs (22 atoms, 7×7×7 k-mesh, spin-polarised): 52 s (bands at 45 k-points) and 57 s (bands at 6 k-points) on 16 vCPUs (Intel Xeon).", "Our DFT code, r²SCAN+U single point with density of states (22 atoms, 4×4×4 k-mesh, 8×8×8 k-mesh for the density of states, spin-polarised): 29 s on 16 vCPUs (Intel Xeon).", "Our DFT code, r²SCAN+U+SOC single point with density of states (22 atoms, 4×4×4 k-mesh, 8×8×8 k-mesh for the density of states): 8.4 min on 16 vCPUs (Intel Xeon).", "Together these used 24 vCPU-hours."]}}